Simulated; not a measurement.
{"formula": "RbInF4·2H2O", "space_group": "C2/c", "property": "band gap under pressure", "method": {"name": "r²SCAN, from cells of slightly less and more volume with the shape and atoms relaxed, at 0 K", "program": "dft", "known_error": "In our tests of r²SCAN on nine mostly stiff crystals without moments, the gap's dE/d ln V was on average 1.0 eV from the measured one and its dE/dP 7 meV per GPa, though a soft crystal's error per GPa can be many times that."}, "notes": ["The remaining notes are on the crystal's structure and ground state.", "The gap in r²SCAN is typically 20 to 30% too narrow, by our tests."], "values": {"gap_slope_with_pressure_meV_per_GPa": 48.2, "gap_slope_with_log_volume_eV": -1.06, "least_direct_gap_slope_with_log_volume_eV": -1.52, "hydrostatic_bulk_modulus_GPa": 21.9}, "structure": {"cell": {"a": 12.297, "b": 6.473, "c": 9.249, "beta": 125.4}, "sites": [["Rb", "4e", 0, 0.2177, 0.25], ["In", "4c", 0.25, 0.25, 0], ["O", "8f", 0.1255, 0.3742, 0.7323], ["H", "8f", 0.0473, 0.2857, 0.6472], ["H", "8f", 0.1738, 0.4078, 0.6779], ["F", "8f", 0.0792, 0.1581, 0.977], ["F", "8f", 0.2404, 0.4588, 0.5863]], "relaxed_in": "r²SCAN", "starting_structure": "a calculated one from the Open Quantum Materials Database"}, "ground_state": {"method": "r²SCAN", "program": "dft", "energy_above_hull_meV_per_atom": 0, "band_gap_eV": 5.84, "magnetic_order": "none"}, "notes_on_the_results": {"notes": ["With 2% less and more volume (steps of 0.02 in ln V), and the shape and atoms relaxed, the pressure changes by +0.46 and −0.42 GPa, which is a bulk modulus of 21.9 GPa. Each 1% of volume changes a by 0.00%, b by 0.51% and c by 0.36%, and the angles too.", "The r²SCAN gap changes by +21 meV when squeezed and by −21 meV when stretched, so dE/d ln V is −1.06 eV and dE/dP is 48.2 meV per GPa.", "The least direct gap changes by +31 meV when squeezed and by −30 meV when stretched, so its dE/d ln V is −1.52 eV and its dE/dP is 69.5 meV per GPa."]}, "run_times": {"this_property": ["r²SCAN relaxation in a fixed cell, 9 runs (24 atoms, 120 k-points): from 7 s (2 steps) to 50 s (6 steps) on 16 vCPUs, summing to 2.3 min.", "r²SCAN single point with band energies, 3 runs (24 atoms, 36 k-points): from 5 s (bands at 51 k-points) to 7 s (bands at 47 k-points) on 16 vCPUs, summing to 17 s.", "Together these used 41 vCPU-minutes."]}}